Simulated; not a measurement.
{"formula": "Mn3CoRh12", "space_group": "P4/mmm", "property": "relaxed structure and formation energy", "method": {"name": "r²SCAN", "program": "dft", "known_error": "On magnetic metals in our tests, it missed measured formation enthalpies by 0.08 eV per atom and volumes by 2% on average. Its competing phases and elements may have used any of our builds. Put on one zero, their energies agreed within 0.13 meV per atom in nine of ten, but about one magnetic run in fifty ended in another state."}, "notes": ["A learned potential took the relaxation's first steps, and DFT finished it. No distortion of lower symmetry was looked for, except any that an order of spins or orbitals brings, so the crystal may be unstable against one.", "The hull is built from a list of measured and predicted phases of these elements, in the same method. Most of those were relaxed by a learned potential and then loosely by DFT, which in a few left the potential's cell as it was.", "In our tests the cohesive energies of 22 transition metals missed by 0.4 eV per atom on average, and a compound carries its elements' errors in proportion.", "The states at the Fermi level are averaged over about 0.1 eV.", "A label such as Mn1 counts that element's sites, in the structure's order.", "The formation energy is relative to antiferromagnetic δ-Mn (lower in r²SCAN than its usual form), ferromagnetic fcc Co (lower in r²SCAN than its usual form) and fcc Rh.", "Our list of phases has no other structure of this formula, so none was compared.", "r²SCAN puts the magnetic metals Cr, Fe and Co too low in energy beside many of their compounds, so one that has been made can seem unstable, most of all where that element is among its competing phases. In our tests, the formation energies of CoSb, Co₂P, Zr₂Co, HfCo₂, FeGe, FeSi and Cr₃Si lay about 0.1 to 0.2 eV per atom above measured ones, but those of Pt's alloys with Cr or Fe (CrPt₃, FePt, FePt₃ and Fe₃Pt) lay about as far below.", "r²SCAN can give a metal moments that are too large, or that the real one lacks, and can choose the wrong order."], "values": {"formation_energy_eV_per_atom": -0.16, "energy_above_hull_meV_per_atom": 17, "cohesive_energy_eV_per_atom": 5.14, "band_gap_eV": 0.0, "states_at_fermi_level_per_eV_per_atom": 1.0, "unenhanced_sommerfeld_coefficient_mJ_per_K2_per_mol_of_atoms": 2.37, "density_g_per_cm3": 11.14, "volume_Å3_per_atom": 13.59, "magnetic_order": "ferrimagnetic", "kind_of_order_is_decided_in_this_method": true, "net_moment_μB_per_formula_unit": 0.05, "dimensions_of_bonding": 3, "is_polar": false, "nearest_neighbours_Å": {"Co–Rh": 2.64, "Rh–Rh": 2.64, "Mn–Rh": 2.68}, "neighbours": {"Mn1 and Mn2": "12 Rh at 2.68 to 2.70 Å [cuboctahedron]", "Co": "12 Rh (8 at 2.64 and 4 at 2.68 Å) [cuboctahedron]", "Rh1, Rh3 and Rh4": "4 Mn at 2.68 to 2.69 Å and 8 Rh at 2.68 to 2.70 Å [cuboctahedron]", "Rh2": "8 Rh at 2.64 Å and 4 Co at 2.68 Å [cuboctahedron]", "Rh5": "2 Co at 2.64 Å, 8 Rh (2 at 2.64, 4 at 2.68 and 2 at 2.70 Å) and 2 Mn at 2.70 Å [cuboctahedron]"}, "shortest_distances_of_other_pairs_Å": {"Mn–Co": 3.76, "Mn–Mn": 3.78, "Co–Co": 3.78}, "lowest_mixture_of_other_formulas": [{"formula": "MnRh7", "space_group": "Fm-3m", "share_of_atoms": 0.679, "formation_energy_eV_per_atom": -0.129, "structure_is_by_analogy": true}, {"formula": "MnRh", "space_group": "Pm-3m", "share_of_atoms": 0.205, "formation_energy_eV_per_atom": -0.42, "structure_is_from": "the Materials Project"}, {"formula": "Co7Rh6", "space_group": "R-3m", "share_of_atoms": 0.116, "formation_energy_eV_per_atom": -0.029, "structure_is_from": "our own calculations"}], "energy_above_that_mixture_meV_per_atom": 17}, "structure": {"cell": {"a": 3.784, "c": 15.185}, "sites": [["Mn", "1a", 0, 0, 0], ["Mn", "2g", 0, 0, 0.2522], ["Co", "1b", 0, 0, 0.5], ["Rh", "1c", 0.5, 0.5, 0], ["Rh", "1d", 0.5, 0.5, 0.5], ["Rh", "2h", 0.5, 0.5, 0.2514], ["Rh", "4i", 0, 0.5, 0.126], ["Rh", "4i", 0, 0.5, 0.3786]], "relaxed_in": "r²SCAN", "before_relaxation": {"source": "a calculated one from the Alexandria database", "space_group": "P4/mmm", "cell": {"a": 3.806, "c": 15.201}, "sites": [["Mn", "1a", 0, 0, 0], ["Mn", "2g", 0, 0, 0.2488], ["Co", "1b", 0, 0, 0.5], ["Rh", "1c", 0.5, 0.5, 0], ["Rh", "1d", 0.5, 0.5, 0.5], ["Rh", "2h", 0.5, 0.5, 0.2511], ["Rh", "4i", 0, 0.5, 0.1253], ["Rh", "4i", 0, 0.5, 0.3769]]}}, "run_times": {"relaxation_and_ground_state": ["The learned potential PET-OMat, first guess at the structure, which DFT may not use (16 atoms): 7 s on 4 vCPUs (AMD EPYC).", "r²SCAN single point, 2 runs (16 atoms, spin-polarised): 24 s (36 k-points) and 44 s (200 k-points, light settings) on 4 vCPUs (Intel Xeon).", "r²SCAN single point, 17 runs (spin-polarised): from 10 s (16 atoms, 243 k-points, light settings) to 1.7 min (32 atoms, 128 k-points, light settings) on 16 vCPUs, summing to 10 min.", "r²SCAN relaxation, 3 runs (16 atoms, spin-polarised): from 23 s (196 k-points, 5 steps) to 86 s (972 k-points, 4 steps) on 16 vCPUs (Intel Xeon), summing to 2.6 min.", "r²SCAN single point with band energies (16 atoms, 972 k-points, bands at 111 k-points, spin-polarised): 2.4 min on 16 vCPUs (Intel Xeon).", "Together these used 4.1 vCPU-hours."]}}